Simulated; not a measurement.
{"formula": "CsAg2Sc3Te6", "space_group": "C2/m", "property": "orbital make-up of the electronic states", "method": {"name": "r²SCAN+rVV10, with Löwdin's projections of the states", "program": "our DFT code", "known_error": "In our tests on 61 crystals, our DFT code and VASP agreed within 0.05 eV on a centre and 1 point on a share nine times in ten, but another choice of orbitals often changes a share by 10 to 60% of itself, and typically moves a centre by 0.1 eV, or by 0.3 for an early metal's d and 0.7 for a metal's p."}, "notes": ["Our DFT code projects the states on free atoms' orbitals, made orthogonal by Löwdin's method, and our own script averages over energy, so counts and shares are approximate.", "A shell's centre is the mean energy of the middle 80% of its filled states, over all its element's atoms, and its marks are the means around their 10% and 90% points. Its count includes its share of the bonds, so a formally empty shell has one too.", "Energies are from the valence-band top, and states are counted down to −12 eV, or −17 for Cs 5p, Sc 3d, Te 5s and Te 5p. A shell may have gaps between its marks, so its centre is a mean and needn't be a level. Weight in a distant band can pull a mark far out, and the centre too.", "The shares of the highest filled and the lowest empty state are means over any states that are degenerate with them. Those within 0.3 eV can differ, since a flatter band nearby can outweigh that state.", "The rest of the states lies in shells that aren't named, such as most elements' outer s, or in no orbital, as between the atoms. Most metals' empty p shells aren't projected on, so their neighbours' counts and shares take in part of that weight.", "The empty d shell of Cs isn't projected on, so the other atoms' shares take in part of that weight.", "The d shell of Sc is wide enough to take in part of the neighbours' states, so its weight in the filled states can be too high.", "These states are calculated without spin–orbit coupling, which would split Cs 5p and Te 5p.", "The remaining notes are on the crystal's structure and ground state.", "r²SCAN+rVV10 puts Cu's and Ag's filled d levels too high, so such a compound's gap is typically 0.6 to 1.1 eV too narrow, and can close.", "With spin–orbit coupling a gap in r²SCAN+rVV10 is usually too narrow, so it needn't be nearer the real one than the gap without."], "values": {"filled_shells": {"Cs 5p": {"electrons_per_atom": 6.0, "centre_eV": -9.36, "lower_mark_eV": -9.7, "upper_mark_eV": -9.2}, "Ag 4d": {"electrons_per_atom": 9.9, "centre_eV": -4.6, "lower_mark_eV": -5.3, "upper_mark_eV": -2.9}, "Sc 3d": {"electrons_per_atom": 1.7, "centre_eV": -2.55, "lower_mark_eV": null, "upper_mark_eV": -1.2}, "Te 5s": {"electrons_per_atom": 1.8, "centre_eV": -11.14, "lower_mark_eV": -11.6, "upper_mark_eV": -9.3}, "Te 5p": {"electrons_per_atom": 4.7, "centre_eV": -2.59, "lower_mark_eV": -4.6, "upper_mark_eV": -1.1}}, "shares_within_0.3_eV_of_the_valence_band_top_percent": {"Te 5p": 88, "Sc 3d": 6, "Ag 4d": 4, "the rest": 2}, "shares_within_0.3_eV_of_the_conduction_band_bottom_percent": {"Sc 3d": 79, "Te 5p": 9, "Ag 4d": 1, "Te 5s": 1, "the rest": 11}, "shares_of_the_highest_filled_state_percent": {"Te 5p": 93, "Ag 4d": 5, "Sc 3d": 1, "the rest": 1}, "shares_of_the_lowest_empty_state_percent": {"Sc 3d": 78, "Te 5p": 7, "Ag 4d": 1, "Te 5s": 1, "the rest": 13}}, "structure": {"cell": {"a": 17.69, "b": 4.208, "c": 10.724, "beta": 111.07}, "sites": [["Cs", "2a", 0, 0, 0], ["Ag", "4i", 0.2887, 0, 0.0856], ["Sc", "2c", 0, 0, 0.5], ["Sc", "4i", 0.2879, 0, 0.363], ["Te", "4i", 0.1456, 0, 0.4397], ["Te", "4i", 0.3008, 0, 0.833], ["Te", "4i", 0.4367, 0, 0.2986]], "relaxed_in": "r²SCAN+rVV10", "starting_structure": "a calculated one, made by putting other elements into a structure from the Materials Project or the Crystallography Open Database and relaxing it with the learned potential PET-OMat"}, "ground_state": {"method": "r²SCAN+rVV10", "program": "our DFT code", "energy_above_hull_meV_per_atom": 6, "magnetic_order": "none"}, "notes_on_the_results": {"notes": ["Part of Sc 3d lies far down, among the s bands, which pull its lower mark down to −7.2 eV, so that isn't given as a value.", "The highest energy at which Cs 5p holds most of the states is −9.11 eV, and the next band begins 3.45 eV above that."]}, "run_times": {"this_property": ["Our DFT code, r²SCAN+rVV10 single point with density of states (12 atoms, 147 k-points, 1,176-point k-mesh for the density of states): 2.1 min on 16 vCPUs (Intel Xeon)."]}}